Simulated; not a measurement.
{"film": "amorphous GeS₂", "guest": "Mo", "charge": "0", "method": "Plane-wave PAW DFT in our DFT code, at Γ, in fixed periodic cells with one added atom of the guest. Many starts were proposed by a learned potential, and r²SCAN found every structure here, with a cutoff of 330 eV, coarse grids and a held total spin. Energies are single points at those structures, with a free spin and the program's search for lower electronic states, in r²SCAN, r²SCAN+rVV10 and PBEsol at 570 eV, and in HSE06 and DD-PBE0 at 510 eV. (The cutoffs are smooth, and the program's warnings quote their upper ends, 10% higher.) Another method may prefer another site, spin or path than r²SCAN's. DD-PBE0 is PBE0 with 1/ε∞ of exact exchange, here 0.23. A full shell with a wide gap was tested for a magnetic state only in r²SCAN. There is no spin–orbit coupling, and no thermal or zero-point term. A cell's highest filled and lowest empty Kohn–Sham levels are given where they lie at the guest, shifted for its images, which can put them outside the gap.", "cells": "The film is modelled by 6 periodic cells, with no surface, which were chosen from 10 for a low energy and a wide gap. First a learned NEP potential quenched them from the melt at a median rate of about 0.5 K/ps under 0.3 GPa, and the learned PET-MAD-S 1.6 annealed those. r²SCAN, in an earlier build of our DFT code, then aged each by keeping whichever of over 100 local disturbances lowered it, and r²SCAN+rVV10 relaxed it to zero stress. This record uses 2 of them. ", "check_against_measurements": "This film and charge haven't been checked. In the method's main check, which it missed, singly charged ions' barriers in SiO₂ and As₂Se₃ were about a quarter too low. Six looser comparisons were from 56% too low to 31% too high, and four disputed or doubtful measurements were missed by factors of 2 to 9.", "known_errors": "Cells' barriers scatter by a median 21% of their mean. A missed chain leaves a barrier too high, and a missed site too low. Searched twice as hard from another seed, 11 barriers under 2.8 eV moved by a mean of 7% (37% at worst). Higher ones are usually too high: 11 moved by a mean of 12% (39% at worst), mostly downwards. The RPA, at r²SCAN's structures, differed from 113 full shells' barriers by a mean of 4%, and VASP's r²SCAN from 14 barriers by 1%. In cells four times as large, 9 barriers at charge +1 moved by a mean of 1.4%, and 3 other saddles weren't found again. Real films have rarer and deeper traps, and other defects, than a few small cells do.", "film_alone": {"atoms_in_a_cell": {"Ge": 34, "S": 68}, "density_g_per_cm3": 2.77, "r²SCAN_permittivity_at_Γ_as_a_median_of_three_cells": {"static": 6.29, "optical": 4.33}, "flaws_summed_over_these_cells": {"Ge with 2 bonds": 3, "Ge with 3 bonds": 2}}, "definitions": "A cell's barrier is the highest top on the lowest chain of hops found that takes the guest from its lowest site to a site at least 10 Å away, and counts from the lowest site. The search, in r²SCAN, pulled the guest from the low sites in many directions, ran elastic bands between some of them, converged the saddles that mattered, and relaxed to both sides of each. The other methods were run only at the first site and r²SCAN's one or two highest tops, so they can miss their own highest. It's that atom's own barrier, with no field and no other defect. The charge is the whole cell's, and the barrier has no correction for its images. The film's strain energy is that of its atoms as they stand, with the guest taken away, over the untouched film. Its lasting change compares the last site with the first, each emptied and relaxed. Two of the film's atoms count as bonded up to 0.33 Å over their covalent radii's sum, unless both are Si, Ge, B or P and they share two or more N, O or C neighbours. A bond is listed as broken or made only if their distance also changes by over 0.5 Å, and a metal's contacts with metals, Si or Ge aren't listed.", "this_charge's_mean_energy_over_the_stablest_at_mid-gap_eV": {"r²SCAN": 0.0, "HSE06": 0.0}, "mean_barrier_eV": {"r²SCAN": 2.58, "r²SCAN+rVV10": 2.55, "PBEsol": 2.3, "HSE06": 2.79, "DD-PBE0": 2.78}, "methods_spread_percent_of_r²SCAN's": 19, "methods_agree_on_the_cells'_order": true, "rates": {"about": "log₁₀ of the rate a second of such a move, from each method's mean barrier, with an assumed prefactor of 10¹³ a second, no field, and the film and the charge unchanged. An error of 0.2 eV is 1.5 powers of ten at 400 °C.", "100 °C": {"r²SCAN": -21.8, "r²SCAN+rVV10": -21.4, "PBEsol": -18.1, "HSE06": -24.7, "DD-PBE0": -24.5, "r²SCAN's_slowest_and_fastest_cells": [-27.4, -16.4]}, "400 °C": {"r²SCAN": -6.3, "r²SCAN+rVV10": -6.1, "PBEsol": -4.2, "HSE06": -7.9, "DD-PBE0": -7.8, "r²SCAN's_slowest_and_fastest_cells": [-9.4, -3.3]}}, "by_cell": {"cell 1": {"search": "421 pulls (163 of them drawing together atoms of the film that had lost a bond) and 16 bands met 412 sites and 18 converged saddles, in 27,124 force calls, of which the last 8,598 gained little or nothing.", "barrier_eV": {"r²SCAN": 2.99, "r²SCAN+rVV10": 2.93, "PBEsol": 2.53, "HSE06": 3.28, "DD-PBE0": 3.27}, "r²SCAN": {"lowest_site": {"film's_bonds_changed": {"broken": {"Ge–S": 5, "S–S": 1}, "made": {"Ge–S": 5, "Ge–Ge": 1}}, "neighbours_Å": "S 2.15, S 2.33, S 2.36, S 2.39, S 2.49", "guest's_Bader_charge_e": 1.46, "cell's_moment_μB": 0, "highest_filled_level": {"share_on_the_guest": 0.46}, "lowest_empty_level": {"share_on_the_guest": 0.43}, "film's_strain_energy_eV": 5.36, "atoms_within_3.6_Å_of_the_guest_xyz": "S 1.81 0.57 1.03; S -1.40 1.85 -0.24; S -0.17 -2.06 -1.13; S 0.75 0.56 -2.19; S -1.42 -1.09 1.73; Ge -0.95 -3.01 0.67; Ge 2.48 1.82 -1.10; Ge -0.27 2.62 -2.26"}, "highest_top": {"distance_from_the_lowest_site_Å": 2.9, "film's_bonds_changed_since_then": {"broken": {"Ge–S": 4, "Ge–Ge": 1}, "made": {"Ge–S": 5}}, "neighbours_Å": "S 2.21, S 2.31, S 2.37, S 2.55, S 2.60", "guest's_Bader_charge_e": 1.42, "cell's_moment_μB": 0, "highest_filled_level": {"share_on_the_guest": 0.35}, "lowest_empty_level": {"share_on_the_guest": 0.48}, "film's_strain_energy_eV": 6.88, "atoms_within_3.6_Å_of_the_guest_xyz": "S 0.45 2.14 0.36; S 2.15 -0.83 0.07; S -1.70 0.01 -1.66; S 0.24 0.04 2.54; S -1.89 -1.29 1.25; Ge 2.86 1.53 0.05; Ge -2.67 -1.92 -0.77; S 1.52 1.43 -2.67; Ge 0.11 0.09 -3.39; Ge 2.45 -0.67 2.51"}, "hops": [{"top_eV": 2.29, "top_is": "the highest point of a pull or a band, as no saddle converged", "neighbours_at_the_top_Å": "S 2.16, S 2.33, S 2.37, S 2.42, S 2.44", "next_site_eV": 0.39, "neighbours_there_Å": "S 2.16, S 2.30, S 2.31, S 2.61, Ge 2.65, S 2.77", "guest_moves_Å": 1.6, "film's_largest_move_Å": 2.9, "lesser_sites_passed": 8}, {"top_eV": 2.99, "top_is": "the highest point of a pull or a band, as no saddle converged", "neighbours_at_the_top_Å": "S 2.21, S 2.31, S 2.37, S 2.55, S 2.60", "next_site_eV": 0.91, "neighbours_there_Å": "S 2.20, S 2.34, S 2.36, S 2.39, S 2.45", "guest_moves_Å": 6.1, "film's_largest_move_Å": 4.1, "lesser_sites_passed": 14}, {"top_eV": 2.82, "top_is": "the highest point of a pull or a band, as no saddle converged", "neighbours_at_the_top_Å": "S 2.13, S 2.21, S 2.31, S 2.60, S 2.66", "next_site_eV": 0.6, "neighbours_there_Å": "S 2.17, S 2.32, S 2.36, S 2.37, S 2.44", "guest_moves_Å": 0.8, "film's_largest_move_Å": 3.0}, {"top_eV": 2.54, "top_is": "the highest point of a pull or a band, as no saddle converged", "neighbours_at_the_top_Å": "S 2.21, S 2.24, S 2.40, S 2.41, S 2.83", "next_site_eV": 0.05, "neighbours_there_Å": "S 2.11, S 2.21, S 2.28, S 2.49, S 2.59, Ge 3.00", "guest_moves_Å": 2.6, "film's_largest_move_Å": 2.6, "lesser_sites_passed": 1}, {"top_eV": 2.24, "top_is": "the highest point of a pull or a band, as no saddle converged", "neighbours_at_the_top_Å": "S 2.16, S 2.19, S 2.19, S 2.48", "next_site_eV": 0.11, "neighbours_there_Å": "S 2.10, S 2.21, S 2.32, S 2.48, S 2.80", "guest_moves_Å": 2.2, "film's_largest_move_Å": 2.6, "lesser_sites_passed": 3}, {"top_eV": 2.76, "top_is": "the highest point of a pull or a band, as no saddle converged", "neighbours_at_the_top_Å": "S 2.32, S 2.34, S 2.35, S 2.44, S 2.49, S 2.74, Ge 2.83", "next_site_eV": 1.93, "neighbours_there_Å": "S 2.19, S 2.22, S 2.25, S 2.30", "guest_moves_Å": 6.9, "film's_largest_move_Å": 7.2, "lesser_sites_passed": 10}], "film's_bonds_changed_at_the_end": {"broken": {"Ge–S": 12, "Ge–Ge": 1, "S–S": 1}, "made": {"Ge–S": 14}}, "lasting_change_in_the_film_eV": 0.06}}, "cell 2": {"search": "3 paths that a learned potential proposed, 202 pulls (65 of them drawing together atoms of the film that had lost a bond) and 10 bands met 206 sites and 27 converged saddles, in 12,984 force calls, of which the last 4,552 gained little or nothing.", "barrier_eV": {"r²SCAN": 2.18, "r²SCAN+rVV10": 2.16, "PBEsol": 2.06, "HSE06": 2.3, "DD-PBE0": 2.3}, "r²SCAN": {"lowest_site": {"film's_bonds_changed": {"broken": {"Ge–S": 1, "S–S": 1}, "made": {"Ge–S": 1}}, "neighbours_Å": "S 2.07, S 2.39, S 2.41, S 2.46, S 2.47", "guest's_Bader_charge_e": 1.4, "cell's_moment_μB": 0, "film's_strain_energy_eV": 5.24, "atoms_within_3.6_Å_of_the_guest_xyz": "S -1.51 1.42 0.11; S 1.72 0.96 -1.36; S 1.58 0.53 1.73; S -1.00 -2.08 0.87; S -0.58 -1.22 -2.07; Ge -0.23 -3.13 -0.99; Ge 3.32 0.79 0.20"}, "highest_top": {"distance_from_the_lowest_site_Å": 10.1, "film's_bonds_changed_since_then": {"broken": {"Ge–S": 2}, "made": {"Ge–S": 2}}, "neighbours_Å": "S 2.08, S 2.35, S 2.40, S 2.50, S 2.57, Ge 2.97", "guest's_Bader_charge_e": 1.34, "cell's_moment_μB": 0, "lowest_empty_level": {"share_on_the_guest": 0.38}, "film's_strain_energy_eV": 5.89, "atoms_within_3.6_Å_of_the_guest_xyz": "S 0.65 1.60 -1.16; S 1.79 -0.78 1.31; S -1.04 1.31 1.73; S -1.95 -1.55 0.17; S 1.01 -1.73 -1.60; Ge -1.19 -1.96 -1.90; Ge 2.14 -2.75 0.14; S -1.38 -0.25 -3.28"}, "hops": [{"top_eV": 1.05, "neighbours_at_the_top_Å": "S 2.08, S 2.27, S 2.32, S 2.48", "next_site_eV": 0.31, "neighbours_there_Å": "S 2.07, S 2.38, S 2.38, S 2.40, S 2.58", "guest_moves_Å": 1.2, "film's_largest_move_Å": 1.1}, {"top_eV": 1.73, "top_is": "the highest point of a pull or a band, as no saddle converged", "neighbours_at_the_top_Å": "S 2.11, S 2.40, S 2.57, S 2.58, S 2.68, S 3.14", "next_site_eV": 1.26, "neighbours_there_Å": "S 2.10, S 2.52, S 2.52, S 2.58, S 2.62, S 2.69", "guest_moves_Å": 1.2, "film's_largest_move_Å": 1.3}, {"top_eV": 2.06, "neighbours_at_the_top_Å": "S 2.09, S 2.38, Ge 2.44, S 2.45, S 2.60, S 2.94", "next_site_eV": 1.23, "neighbours_there_Å": "S 2.21, S 2.22, S 2.40, S 2.42, Ge 2.55, Ge 2.59", "guest_moves_Å": 4.0, "film's_largest_move_Å": 4.8, "lesser_sites_passed": 6}, {"top_eV": 1.94, "neighbours_at_the_top_Å": "S 2.26, S 2.34, Ge 2.52, S 2.53, S 2.58, S 2.63", "next_site_eV": 0.82, "neighbours_there_Å": "S 2.08, S 2.23, S 2.41, S 2.59, Ge 2.68", "guest_moves_Å": 2.4, "film's_largest_move_Å": 2.2, "lesser_sites_passed": 6}, {"top_eV": 1.92, "top_is": "the highest point of a pull or a band, as no saddle converged", "neighbours_at_the_top_Å": "S 2.11, S 2.20, S 2.41, S 2.51, Ge 3.02, S 3.18", "next_site_eV": 1.05, "neighbours_there_Å": "S 2.07, S 2.38, S 2.45, S 2.46, S 2.57", "guest_moves_Å": 2.1, "film's_largest_move_Å": 2.4}, {"top_eV": 2.18, "neighbours_at_the_top_Å": "S 2.08, S 2.35, S 2.40, S 2.50, S 2.57, Ge 2.97", "next_site_eV": 1.83, "neighbours_there_Å": "S 2.07, S 2.44, S 2.50, S 2.53, S 2.56, Ge 2.59", "guest_moves_Å": 1.6, "film's_largest_move_Å": 2.7, "lesser_sites_passed": 1}], "film's_bonds_changed_at_the_end": {"broken": {"Ge–S": 2}, "made": {"Ge–S": 2}}, "lasting_change_in_the_film_eV": 0.07}}}, "doubts": ["Some of these results are doubtful; see the notes after them."], "notes_on_the_results": {"doubts": ["The highest top in cell 1 is the highest point of a pull or a band, as no saddle converged, so it's rough.", "At the lowest site in cell 1, the guest binds to or undoes a flaw of the cell's own (Ge with 2 bonds), which may hold some of the charge, and may be rarer in a real film.", "At the lowest site in cell 2, the guest binds to or undoes a flaw of the cell's own (Ge with 3 bonds), which may hold some of the charge, and may be rarer in a real film."]}, "run_times": ["further relaxations at one charge, in r²SCAN at the searches' cutoff, in our DFT code, 2 runs (103 atoms): 4,657 to 5,887 s each on 16 vCPUs (AMD EPYC 9755).", "a stretch of the search for hops, in r²SCAN at the searches' cutoff, in our DFT code, 4 runs (103 atoms): 5,890 to 7,839 s each on 16 vCPUs (AMD EPYC, Intel Xeon).", "searches for saddles and their ends with a learned potential, and not DFT, 4 runs (103 atoms): 292 to 959 s each on one shared H100.", "a stretch of the search for hops, in r²SCAN at the searches' cutoff, in our DFT code, 2 runs (103 atoms): 826 to 2,596 s each on one H100.", "single points in r²SCAN, with the search for lower states, in our DFT code, 8 runs (102 to 103 atoms): 306 to 5,379 s each on 8 vCPUs (AMD EPYC, Intel Xeon).", "single points in r²SCAN, then r²SCAN+rVV10, then PBEsol, with the search for lower states, in our DFT code, 6 runs (103 atoms): 673 to 3,700 s each on 8 vCPUs (AMD EPYC, Intel Xeon).", "single points in HSE06, then DD-PBE0, with the search for lower states, in our DFT code, 4 runs (103 atoms): 51 to 99 s each on one H100.", "relaxations of the film with the guest taken out, in r²SCAN at the searches' cutoff, in our DFT code, 2 runs (102 atoms): 881 to 3,137 s each on 4 vCPUs (Intel Xeon).", "saddles from proposed paths, in r²SCAN at the searches' cutoff, in our DFT code (103 atoms): 3,203 s on 16 vCPUs (AMD EPYC).", "single points in HSE06, then DD-PBE0, with the search for lower states, in our DFT code, 2 runs (103 atoms): 941 to 2,100 s each on 16 vCPUs (AMD EPYC, Intel Xeon)."]}